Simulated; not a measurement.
{"formula": "GdYCu2O2S2", "space_group": "P4mm", "property": "refractive index and optical absorption", "method": {"name": "r²SCAN by independent particles, moved to HSE06's gap, without excitons, local fields, phonons or spin–orbit coupling", "program": "dft", "known_error": "We have no test on magnets, and in our tests on 54 other crystals with direct gaps over 1.2 eV, it missed the refractive index measured below the gap by 3% on average."}, "notes": ["In a magnet one shift for all transitions is crude, and those within an ion's own shell, which colour many such crystals, are missing. r²SCAN misplaces the f levels of Gd, so the transitions from or to them are unreliable.", "The onsets share the error of HSE06's gap. In our tests on 80 compounds of Cu or Ag, HSE06 missed the measured gap by 0.35 eV on average, and was usually too narrow.", "The remaining notes are on the crystal's structure and ground state.", "The gap in r²SCAN is typically 20 to 30% too narrow, by our tests.", "r²SCAN can choose the wrong magnetic order, or give one to a crystal that really has none."], "structure": {"cell": {"a": 3.826, "c": 8.363}, "sites": [["Gd", "1a", 0, 0, 0], ["Y", "1b", 0.5, 0.5, 0.2774], ["Cu", "2c", 0.5, 0, 0.6394], ["O", "2c", 0.5, 0, 0.1428], ["S", "1a", 0, 0, 0.468], ["S", "1b", 0.5, 0.5, 0.8123]], "relaxed_in": "r²SCAN", "starting_structure": "a calculated one from the Open Quantum Materials Database"}, "values": {"refractive_index_at_long_wavelengths": 2.5, "electronic_permittivity": 6.25, "refractive_index_at_589_nm": 2.64, "refractive_index_at_589_nm_by_polarisation": {"across c": 2.69, "along c": 2.55}, "birefringence_at_long_wavelengths": 0.102, "birefringence_at_589_nm": 0.137, "abbe_number": null, "onset_of_direct_absorption_at_1_per_μm_eV": 2.79, "onset_above_band_gap_eV": 0.05, "onset_of_direct_absorption_at_10_per_μm_eV": 3.42, "direct_absorption_at_589_nm_per_μm": 0, "efficiency_of_an_ideal_solar_cell_0.5_μm_thick_by_direct_absorption_percent": 6.9}, "ground_state": {"method": "r²SCAN", "program": "dft", "energy_above_hull_meV_per_atom": 27, "magnetic_order": "antiferromagnetic"}, "notes_on_the_results": {"notes": ["Every transition is moved up by 0.77 eV, which makes the least direct gap 2.74 eV, as in HSE06. That is also its band gap.", "The transition across r²SCAN's least direct gap is allowed: its Kane energy 2|p|²/m is 1.68 eV, as a mean over polarisations (2.5 across c and 0.00 along c). That is summed over the 2 transitions within about 0.03 eV of the lowest.", "Some polarisation reaches 1 per μm at 2.77 eV, and at 3.29 eV all of them do, a spread of 0.52 eV. By axis, it is first reached at 2.77 eV across c and 3.29 eV along c.", "Up to 10 eV, the mean ε₂, smoothed by 0.1 eV, has peaks of 6.3 at 5.3 eV, 7.1 at 6.4 eV and 8.9 at 7.4 eV.", "The mean index rises by 0.1331 from 656 to 486 nm, for an Abbe number of 12.3, which doesn't count, since the crystal absorbs at or near those wavelengths.", "Sunlight (AM1.5G) offers 3.6 mA/cm² above the band gap of 2.74 eV, of which a film 500 nm thick on a mirror, with no reflection at its front, absorbs 3.1. With only the radiative loss of a perfect absorber with that gap, a film's efficiency would be 6.9%."]}, "run_times": {"this_property": ["HSE06 single point with band energies (16 atoms, 32 k-points, bands at 1 k-point, spin-polarised): 30 s on 16 vCPUs (AMD EPYC).", "r²SCAN single point with independent-particle optics (16 atoms, 150 k-points, 75-point k-mesh for the optics, 177 bands, k·p interpolation between the k-points, spin-polarised): 3.9 min on 4 vCPUs (Intel Xeon).", "r²SCAN single point with independent-particle optics (16 atoms, 150 k-points, 1 k-point for the optics, 58 empty bands, spin-polarised): 1.8 min on 4 vCPUs (Intel Xeon).", "Together these used 30 vCPU-minutes."]}}